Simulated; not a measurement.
{"material": "amorphous Ge₄₅Sb₁₁Se₂₉Te₁₅", "nominal_atomic_percent": {"Ge": 45.0, "Sb": 11.0, "Se": 29.0, "Te": 15.0}, "how_its_cells_were_made": "A learned potential (a NEP) cooled 6 melts of about 100 atoms (starting temperature 1200 K) at 0.7 K/ps, under 0.3 GPa, and another, PET-MAD, annealed them. VASP, in r²SCAN+rVV10 without spin, then relaxed each glass's atoms and volume at 0 K. The melts were cooled under a load, which was chosen to bring six trial glasses near their measured densities. So fast a quench leaves more disorder than a real glass has, and the composition may really crystallise or unmix.", "cells": 6, "density": {"method": "The volume that VASP's r²SCAN+rVV10 gave after the learned potential's quench.", "known_error": "It was about 4% under the measured density in 32 chalcogenide glasses and films.", "g_per_cm3": 5.22}, "thermal_conductivity": {"method": "Calculated by the harmonic theory of Allen and Feldman, in r²SCAN+rVV10 without spin, by our plane-wave PAW DFT code. That relaxed each cell's atoms again at its volume, to 0.003 eV/Å, and found its force constants by perturbation theory, at 300 eV and Γ. They were interpolated to 4×4×4 wavevectors, with the long-ranged forces of the Born charges. Those forces are left out in cells 1, 2, 3 and 5, where the filled and empty levels at that k-point, which may be a defect's, lie within 0.5 eV, and the levels there are smeared by 0.05 eV. A mode's diffusivity sums its couplings to the others by the heat flux, and we gave that sum's delta function a Gaussian's standard deviation of 0.37 to 0.39 meV, which is four spacings of the lower half of the modes. The modes have Bose–Einstein statistics, and the structure is frozen at every temperature. Anharmonicity, the long free paths of sound waves, any electrons' heat and a film's interfaces are left out.", "known_error": "It usually reads low, and it failed its check on changes. For about 35 chalcogenide glasses and films at room temperature, it gave a median of about 0.75 of the measured value, and 0.6 to 1.15 for eight in ten. Most bulk selenides read about 0.7, as did Ge₂Sb₂Te₅, the best-measured film, while one laboratory's films and two Te-rich glasses mostly read high. It followed the changes among bulk Ge–Ga–Se glasses, but among like tellurides it did worse than assuming none. Other temperatures are unchecked, and many such glasses soften or crystallise below 600 K.", "numerical_tests": "In tests on about ten chalcogenide cells, another k-point moved the value at 300 K by up to 4%, and the recommended 500 eV by about 1% at most. Leaving out the Born charges' forces lowered it by 2 to 6%. VASP's force constants, with our own sum, gave 7% more in one cell. Twice the atoms moved GeSe₂'s by −1 ± 3%.", "at_300_k_w_per_m_k": 0.184, "its_standard_error_over_the_cells": 0.003, "by_cell_at_300_k_w_per_m_k": {"1": 0.192, "2": 0.182, "3": 0.178, "4": 0.194, "5": 0.184, "6": 0.172}, "thermal_diffusivity_at_300_k_mm2_per_s": 0.13, "by_temperature_w_per_m_k": {"100 K": 0.166, "150 K": 0.176, "200 K": 0.181, "250 K": 0.183, "300 K": 0.184, "400 K": 0.185, "500 K": 0.185, "600 K": 0.186}}, "minimum_thermal_conductivity": {"method": "Cahill and Pohl's formula, for comparison, with the speeds of sound from Voigt's averages of VASP's r²SCAN+rVV10 elastic constants. For those a learned potential proposed how the ions follow a strain.", "known_error": "It reads high. For about 35 chalcogenides, the value at 300 K was a median 1.3 times the measured one, and 1.1 to 2.1 for eight in ten. Such cells' Young's moduli average about 14% under the measured ones, so the speeds are probably a little low.", "longitudinal_and_transverse_speeds_km_per_s": [2.86, 1.6], "at_300_k_w_per_m_k": 0.36, "at_high_temperature_w_per_m_k": 0.37}, "thermodynamics": {"method": "Our harmonic sums over the same r²SCAN+rVV10 modes of our DFT code, at constant volume.", "known_error": "They weren't checked against measurements. They leave out anharmonicity, expansion, the glass transition and the configurational entropy.", "heat_capacity_j_per_g_k": {"100 K": 0.207, "150 K": 0.242, "200 K": 0.258, "250 K": 0.266, "300 K": 0.271, "400 K": 0.276, "500 K": 0.279, "600 K": 0.28}, "vibrational_entropy_at_300_k_j_per_k_and_mole_of_atoms": 41.8, "zero_point_energy_mev_per_atom": 24.5}, "vibrations": {"method": "Our sums over the same harmonic r²SCAN+rVV10 modes and Allen–Feldman diffusivities of our DFT code, with the cells pooled. A participation ratio is 1 where all atoms share a mode's energy equally.", "known_error": "They weren't checked against measurements. In four cells of various glasses, VASP's wavenumbers agreed within about 5 cm⁻¹ (root mean square). So small a cell describes the lowest band poorly, and overstates a localised mode's participation ratio.", "columns": ["per cent of the modes", "their mean diffusivity in mm²/s", "per cent of the conductivity at 300 K", "their mean participation ratio at Γ", "per cent of the infrared intensity at Γ, by the Born charges of cells 4 and 6"], "by_wavenumber_per_cm": {"0 to 20": [1.3, 0.714, 7.6, 0.26, 0.1], "20 to 40": [7.0, 0.345, 19.4, 0.42, 2.0], "40 to 60": [11.4, 0.245, 22.4, 0.46, 4.1], "60 to 80": [13.0, 0.19, 19.7, 0.49, 5.9], "80 to 100": [11.3, 0.136, 12.1, 0.45, 8.7], "100 to 120": [7.5, 0.095, 5.6, 0.33, 8.5], "120 to 140": [5.5, 0.065, 2.8, 0.25, 7.4], "140 to 160": [6.5, 0.055, 2.7, 0.21, 9.7], "160 to 180": [6.9, 0.049, 2.6, 0.22, 13.8], "180 to 200": [6.6, 0.035, 1.7, 0.18, 9.9], "200 to 220": [6.6, 0.028, 1.4, 0.15, 9.4], "220 to 240": [5.7, 0.02, 0.8, 0.13, 5.6], "240 to 260": [5.3, 0.02, 0.8, 0.12, 7.1], "260 to 280": [3.4, 0.013, 0.3, 0.09, 4.8], "280 to 300": [1.6, 0.005, 0.1, 0.04, 1.8], "300 to 320": [0.4, 0.002, 0.0, 0.03, 1.2]}}, "run_times": ["r²SCAN+rVV10 relaxation, perturbation theory and Allen–Feldman sums in our DFT code, 4 runs (97 to 103 atoms): 761 to 989 s each on 16 vCPUs (AMD EPYC).", "r²SCAN+rVV10 relaxation, perturbation theory with a field and Allen–Feldman sums in our DFT code, 2 runs (103 atoms): 1,170 to 1,269 s each on 16 vCPUs (AMD EPYC)."]}